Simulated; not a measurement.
{"property": "capture of carriers at a defect's level", "host": "bixbyite In₂O₃", "formula": "In2O3", "space_group": "Ia-3", "defect": "N on a site of O next to Zn on a site of In", "symbol": "N_O–Zn_In", "level": "(+1/0)", "lies_on": "site 2 of In's 2 kinds (6 O at a mean 2.19 Å in the crystal)", "series": ["Capture at the levels of N_O–Zn_In in bixbyite In₂O₃", "Capture at the (+1/0) level of N_O in bixbyite In₂O₃, alone and with a neighbouring defect", "Capture at the (+1/0) level of Zn_In in bixbyite In₂O₃, alone and with a neighbouring defect"], "method": "Every value is calculated by DFT, and not measured, in our plane-wave PAW DFT code. Each is under its method's name: the screened hybrid HSE06; DD-r²SCAN, which is r²SCAN with a share of 1/ε∞ = 0.232 of unscreened exact exchange; the middle-range hybrid HISS; or plain r²SCAN, whose gap is too narrow. The cell has 160 sites, on r²SCAN's lattice, with one mean-value k-point and smooth cutoffs centred on 510 eV (HSE06 and HISS) and 540 eV (DD-r²SCAN and r²SCAN). Each charge's start came from a search of many sites, shapes and spins in r²SCAN and HSE06, on an earlier build. HSE06 relaxed those starts. To find two states that a downhill path joins, one charge's structure is then given the other charge and relaxed. Each method relaxed both states at those spins, and followed each along the line through the minima, with closed shells kept unpolarised. Lower electronic states were searched for at both minima's structures, and not at the other points. The points take a looser SCF tolerance than the default, which moved a test's energy by under 0.2 meV. Where the carrier leaves its orbital on the defect, the difference of the two curves is extended as a straight line. Levels have Kumagai and Oba's correction (Phys. Rev. B 89, 195205), and count from that method's own band edges. The ions beyond the cell are added, as a second vibration that a point charge displaces, to the relaxation energies, Huang–Rhys factors, light, barriers and cross-sections. Cross-sections follow Alkauskas, Yan and Van de Walle (Phys. Rev. B 90, 075202), on each method's anharmonic curves. All take HSE06's electron–phonon coupling with the bands within 26 meV of the edge, uncorrected for the cell's charge, and a point charge's Sommerfeld factor at HSE06's harmonic mean mass. That analysis is by our own code. There is no spin–orbit coupling, dispersion term, vibrational entropy or narrowing of the gap by vibrations.", "lab_check": {"result": "This kind missed most of the marks that were set before it was compared with measurements. Only its levels passed. The figures are HSE06's, mostly for Si, Ge and GaN, and no gate oxide or silicon nitride was checked.", "levels": "Passed in HSE06 and DD-r²SCAN, and missed in the other two. 55 of 57 were found, and missed by 0.13 eV on average (10% of the gap), and by up to 0.67. DD-r²SCAN's missed by 0.13, HISS's by 0.18 and r²SCAN's by 0.28. Differences within a host missed by 0.14 eV, which is 90% of their mean size, though those over 0.2 eV had the right sign in 93% of pairs. The only three in oxides (Ga₂O₃ and ZnO) were all about 0.4 eV too shallow (34 to 71% of their depth). HSE06's gaps of GaN and AlN are 8% too narrow, and the other hybrids' 5 to 16% too wide. Oxides' gaps may be further off.", "relaxation_energies": "Missed. 20 were too large by 0.17 eV on average (53% of the measured mean), as an offset and not a factor, and the other hybrids' were larger still. In GaN about 0.07 eV of that comes from how the measured ones are defined. Changes within a host were good to 28%, and those over 0.1 eV had the right sign in 96% of pairs. Ten phonon energies were 37% too low, largely as they leave out the ions beyond the cell.", "light": "Missed. All 16 energies were too low, by 0.45 eV on average (17%; DD-r²SCAN's missed by 12% and HISS's by 11%) and by up to 1.3 in ZnO, though changes over 0.2 eV within a host all had the right sign. Ten widths in GaN were within 11% on average, but their order was unreliable.", "cross_sections": "Missed badly. 30 of 44 got a value. The 16 that release under three times their relaxation energy were off by a median factor of 10, and by up to 10⁵. The other 14 were off by a median factor of about 6,000, and by up to 10¹⁰ or more, nearly all too low, as were all 7 at attractive centres.", "barriers": "Missed. The cross-sections' own had a value for only 11, which missed by 0.02 eV on average, or as much as their size. Of the 16 classical barriers on the curves, 8 were under 0.1 eV, and the rest were 0.12 to 2.3 eV. So a high barrier or a small cross-section here doesn't show that the real capture is slow."}, "known_error": "A random sample, of 69 levels of 25 defects, was repeated in HSE06 in a cell about twice as large, at one k-point. In gaps over 2 eV the levels moved by 0.3% of the gap on average, the relaxation energies by 1.5% of their mean and the barriers by 5% of theirs. In narrower gaps those were 1.3%, 7% and 27%, the last mostly in a few cases. Cross-sections typically moved under twofold, but at worst by over 10⁵ (in Ge). By the later, fuller set of those repeats, about one in nine distances between the minima, and one in seven Huang–Rhys factors, moved by 10% or more. Searching 26 crossings in all coordinates changed their barriers by about 20% of their mean, and lowered 5 by over 0.1 eV. In a small cell, VASP's HSE06 repeated 172 sums of the two relaxation energies to 0.3% of their mean in the wider gaps, and to 0.5% in the narrower. In one more it ended in another electronic state, and was 55% higher. A barrier that rests on an extended curve is rough. Searching 61 defects again, with three times the random moves, found a lower state at 7 of their 183 stable charges (4%).", "definitions": "Q is the mass-weighted distance along the straight line from the higher charge's minimum (x = 0) to the lower's (x = 1). A charge's relaxation energy is its energy at the other's structure above its own minimum. Its phonon energy is from the cell's curvature along Q about that minimum, and its Huang–Rhys factor counts the phonons in its relaxation. A barrier on the curves is the least classical energy at which the two states meet, with the carrier at its band's edge. Tunnelling or a crossing off the line can make a real activation energy far lower, and a repulsive centre's field adds to it. Marcus's is (released − λ)²/4λ, for the mean relaxation energy λ, where the two are within twofold. A capture is inverted if it releases more than the final charge's relaxation energy. Light's energies are vertical ones, between the level and that band's edge. They're given where they lie in the gap and both charges keep the carrier on the defect, and don't show that it glows. A width is at half height, for a Gaussian. It takes one vibration along the line for all those in the cell, and so is narrower than they would give wherever soft and stiff ones both take part. A cross-section is for direct capture by many phonons alone, into one final structure, and is the coefficient over √(3kT/m), with the density-of-states mass. It leaves out capture through excited or hydrogen-like states, other vibrations, Auger capture and light, so a real one can be far larger. The carrier is taken to be in its band, though many oxides trap holes by themselves. A host's atom between the sites, with an empty site beside it, has sometimes just swung aside by about 1 Å, with its bonds whole. A small v is a vacancy.", "notes_with_values_in_HSE06_unless_they_name_another_method": ["In this host HSE06 traps a hole with no defect, about 0.12 eV from its band's edge. So a defect binds one only by as much as its level is deeper than that.", "Some of these results are doubtful; see the notes after them."], "band_gap_eV": {"HSE06": 2.6, "DD-r²SCAN": 3.52, "HISS": 3.55, "r²SCAN": 1.67}, "level_above_valence_band_eV": {"HSE06": 2.45, "DD-r²SCAN": 3.01, "HISS": 3.06, "r²SCAN": 1.67}, "distance_between_the_minima_u½Å": {"HSE06": 3.87, "DD-r²SCAN": 3.89, "HISS": 4.34, "r²SCAN": 3.36}, "longest_move_of_an_atom_Å": {"HSE06": 0.35, "DD-r²SCAN": 0.35, "HISS": 0.42, "r²SCAN": 0.27}, "part_of_each_relaxation_energy_from_ions_beyond_the_cell_eV": 0.22, "states": [{"charge": 1, "net_spin_μB": 1, "structure_in_HSE06": "One Zn lies 0.33 Å from a 6-fold site of In, with 5 O at 2.02 to 2.15 Å and 1 N at 2.35 Å. One N lies 0.75 Å from a 4-fold site of O, with 1 O at 1.36 Å and 2 In at 2.27 to 2.29 Å. Those two atoms are 2.35 Å apart. Of the host's other atoms, these have drawn apart: In–O from 2.23 to 3.25 Å.", "relaxation_energy_eV": {"HSE06": 1.29, "DD-r²SCAN": 1.38, "HISS": 1.49, "r²SCAN": 1.08}, "phonon_energy_meV": {"HSE06": 22, "DD-r²SCAN": 23, "HISS": 21, "r²SCAN": 25}, "Huang_Rhys_factor": {"HSE06": 52.0, "DD-r²SCAN": 54.0, "HISS": 64.0, "r²SCAN": 38.0}}, {"charge": 0, "net_spin_μB": 0, "structure_in_HSE06": "One Zn lies on a 6-fold site of In, with 1 N at 1.99 Å and 5 O at 2.07 to 2.36 Å. One N lies 0.82 Å from a 4-fold site of O, with 1 O at 1.53 Å, 1 Zn at 1.99 Å and 2 In at 2.27 to 2.29 Å. Those two atoms are 1.99 Å apart. Of the host's other atoms, these have drawn apart: In–O from 2.23 to 3.03 Å.", "relaxation_is_a_rough_one_from_an_extended_curve_in": "r²SCAN", "relaxation_energy_eV": {"HSE06": 1.26, "DD-r²SCAN": 1.41, "HISS": 1.55, "r²SCAN": 1.01}, "phonon_energy_meV": {"HSE06": 32, "DD-r²SCAN": 33, "HISS": 33, "r²SCAN": 30}, "Huang_Rhys_factor": {"HSE06": 36.0, "DD-r²SCAN": 39.0, "HISS": 43.0, "r²SCAN": 29.0}}], "electron_capture": {"reaction": "N_O–Zn_In(+1) + e⁻ → N_O–Zn_In(0)", "centre": "attractive", "energy_released_eV": {"HSE06": 0.15, "DD-r²SCAN": 0.51, "HISS": 0.49, "r²SCAN": 0.0}, "Marcus's_barrier_eV": {"HSE06": 0.25, "DD-r²SCAN": 0.14, "HISS": 0.17, "r²SCAN": 0.26}, "absorbed_light_that_frees_the_carrier_eV": {"HSE06": 1.44, "DD-r²SCAN": 1.89, "HISS": 1.98, "r²SCAN": 1.07}, "doubts_on_the_cross_section": "An attractive centre often captures much faster through its hydrogen-like states.", "direct_multiphonon_cross_section_at_300_K_cm²": {"HSE06": 7.6e-20, "DD-r²SCAN": 9.3e-18, "HISS": 1.8e-18, "r²SCAN": 3.9e-20}, "its_range_among_the_hybrids_in_decades": 2.1, "in_HSE06": {"coupling_eV_per_u½Å": 0.009, "coupling_taken_at": "N_O–Zn_In(0)", "Sommerfeld_factor_at_300_K": 7.3, "coefficient_at_300_K_cm³_per_s": 1.9e-12, "cross_section_cm²": {"150 K": 6.2e-23, "450 K": 1.1e-18}, "its_activation_energy_near_300_K_eV": 0.2}}, "hole_capture": {"reaction": "N_O–Zn_In(0) + h⁺ → N_O–Zn_In(+1)", "centre": "neutral", "energy_released_eV": {"HSE06": 2.45, "DD-r²SCAN": 3.01, "HISS": 3.06, "r²SCAN": 1.67}, "barrier_rests_on_an_extended_curve_in": "DD-r²SCAN and HISS", "Marcus's_barrier_eV": {"HSE06": 0.27, "DD-r²SCAN": 0.47, "HISS": 0.39, "r²SCAN": 0.1}, "emitted_light_eV": {"HSE06": 1.16, "DD-r²SCAN": 1.63, "HISS": 1.57, "r²SCAN": 0.6}, "its_width_at_0_K_eV": {"HSE06": 0.47, "DD-r²SCAN": 0.49, "HISS": 0.5, "r²SCAN": 0.43}, "direct_multiphonon_cross_section_at_300_K_cm²": {"HSE06": 2e-19, "DD-r²SCAN": 1.3e-22, "HISS": 9.2e-22, "r²SCAN": 1.2e-16}, "its_range_among_the_hybrids_in_decades": 3.2, "in_HSE06": {"coupling_eV_per_u½Å": 0.006, "coupling_taken_at": "N_O–Zn_In(+1)", "Sommerfeld_factor_at_300_K": 1.0, "coefficient_at_300_K_cm³_per_s": 1.1e-12, "cross_section_cm²": {"150 K": 3.9e-20, "450 K": 9.9e-19}, "its_activation_energy_near_300_K_eV": 0.09}}, "agreement_between_methods": {"the_level_lies": {"in the gap's upper half": "HSE06, DD-r²SCAN and HISS", "outside the gap": "r²SCAN"}, "the_lower_barrier_on_the_curves_is": {"the electron's": "HSE06, DD-r²SCAN and HISS", "the hole's": "r²SCAN"}, "the_electron's_capture_is": {"not inverted": "HSE06, DD-r²SCAN, HISS and r²SCAN"}, "the_hole's_capture_is": {"inverted": "HSE06, DD-r²SCAN, HISS and r²SCAN"}, "range_of_λ_among_the_hybrids_as_percent_of_its_mean": 18}, "atoms_in_HSE06": {"orbital_that_takes_the_carrier": "By Löwdin's projections at x = 0.5 and one k-point, which can make like atoms differ, it has 53% on N1 (mostly p) and 24% on O1 (mostly p), and 1% on the half of the atoms that is furthest from the defect.", "bonds_and_near_distances_that_change_most_Å_from_+1_to_0": ["Zn1–N1 2.348 → 1.993", "In4–O1 2.553 → 2.255", "In3–O1 2.496 → 2.223", "Zn1–O1 2.145 → 2.356", "O1–N1 1.363 → 1.528", "In2–O7 2.195 → 2.293"], "columns": "atom | place at x = 0, in Å from the defect's middle | move to x = 1, in Å | moments at x = 0 and 1, in μB | Bader charges likewise", "nearest_atoms": ["Zn1 | 0.27 0.30 -1.10 | -0.07 -0.10 0.12 | 0.03 0.00 | 1.37 1.33", "N1 | -0.27 -0.30 1.10 | 0.09 0.09 -0.17 | 0.59 0.00 | -0.54 -0.91", "O1 | 0.63 0.71 0.97 | 0.19 0.21 0.20 | 0.25 0.00 | -0.81 -0.95", "O2 | 1.69 1.50 -1.89 | -0.06 -0.06 0.02 | 0.00 0.00 | -1.30 -1.30", "O3 | -1.15 -0.91 -1.88 | -0.04 -0.05 -0.11 | 0.02 0.00 | -1.30 -1.31", "O4 | 1.62 -1.28 -1.58 | 0.01 -0.06 -0.04 | 0.00 0.00 | -1.30 -1.31", "O5 | -1.08 1.88 -1.59 | -0.03 -0.01 -0.02 | 0.00 0.00 | -1.30 -1.30", "In1 | 0.34 -2.23 2.13 | 0.02 0.13 -0.07 | 0.01 0.00 | 1.93 1.90", "In2 | -2.28 0.03 2.16 | 0.13 0.00 -0.08 | 0.01 0.00 | 1.93 1.90", "O6 | -1.06 -1.26 3.53 | 0.03 0.01 0.02 | 0.03 0.00 | -1.30 -1.31", "In3 | 0.19 2.85 2.18 | 0.02 -0.05 0.01 | 0.01 0.00 | 1.96 1.97", "In4 | 2.87 0.55 2.21 | -0.06 0.04 -0.01 | 0.01 0.00 | 1.96 1.97", "O7 | -3.83 -0.81 3.46 | 0.04 0.01 -0.02 | 0.00 0.00 | -1.31 -1.31"]}, "curves_in_HSE06": {"columns": "x | Q in u½Å | the cell's energy in eV above its own minimum, of N_O–Zn_In(+1) | of N_O–Zn_In(0). Brackets mark a point that the curve leaves out, as one charge's electrons are changing their state there or before it, and a dash one that wasn't obtained.", "points": ["-1.83 | -7.09 | 2.565 | –", "-1.36 | -5.29 | 1.421 | (2.593)", "-0.88 | -3.40 | 0.588 | (1.882)", "-0.39 | -1.51 | 0.121 | (1.414)", "0.00 | 0.00 | 0.000 | 1.040", "0.25 | 0.97 | 0.056 | 0.723", "0.50 | 1.94 | 0.237 | 0.372", "0.75 | 2.91 | 0.565 | 0.103", "1.00 | 3.87 | 1.063 | 0.000", "1.30 | 5.03 | 1.906 | 0.179", "1.54 | 5.95 | 2.792 | 0.626", "1.78 | 6.90 | (3.867) | 1.426", "2.02 | 7.84 | – | 2.630"]}, "host_crystal": {"primitive_cell_Å": ["5.0785 5.0785 5.0785", "5.0785 -5.0785 -5.0785", "-5.0785 5.0785 -5.0785"], "supercell_matrix": [[-1, 1, 0], [-1, -1, -2], [-1, -2, -1]], "nearest_image_Å": 14.4, "means_over_directions_in_r²SCAN": {"optical_permittivity": 4.31, "static_permittivity": 10.5, "mean_longitudinal_optical_phonon_meV": 70}, "masses_of_one_band_and_valley_in_HSE06": {"electron": {"density_of_states": 0.22, "harmonic_mean": 0.22}, "hole": {"density_of_states": 5.0, "harmonic_mean": 4.4}}}, "notes_on_the_results": {"notes_with_values_in_HSE06_unless_they_name_another_method": ["N_O–Zn_In(0) is never the lowest charge (a negative U), by at least 0.22 eV: +1 and -1 are equal at 2.23 eV from the valence band's edge.", "At the other charge's structure N_O–Zn_In(0) has a lower electronic state than the one whose values are given: by 0.44 eV in HSE06 (net spin 0 μB), 0.48 eV in DD-r²SCAN (net spin 0 μB) and 0.44 eV in HISS (net spin 0 μB).", "In r²SCAN the level lies outside the gap, so one of the two charges would give up its carrier to a band."]}, "run_times": ["HSE06 relaxation and search for lower electronic states in our DFT code, 3 runs (160 atoms): 27 to 29 s each on one H100.", "HSE06 in our DFT code: both charges' relaxations, the points of both curves, and the searches for lower electronic states (160 atoms): 270 s on one H100.", "HSE06 relaxation of the perfect supercell, and band edges in the primitive cell, in our DFT code (160 atoms): 18 s on one H200.", "HSE06 electron–phonon couplings with the band edges in our DFT code (160 atoms): 235 s on one H100.", "DD-r²SCAN in our DFT code: both charges' relaxations, the points of both curves, and the searches for lower electronic states (160 atoms): 313 s on one H100.", "DD-r²SCAN relaxation of the perfect supercell, and band edges in the primitive cell, in our DFT code (160 atoms): 17 s on one H100.", "HISS in our DFT code: both charges' relaxations, the points of both curves, and the searches for lower electronic states (160 atoms): 307 s on one H100.", "HISS relaxation of the perfect supercell, and band edges in the primitive cell, in our DFT code (160 atoms): 38 s on one H200.", "r²SCAN in our DFT code: both charges' relaxations, the points of both curves, and the searches for lower electronic states (160 atoms): 1,141 s on 32 vCPUs (Intel Xeon 6975P-C).", "r²SCAN relaxation of the perfect supercell, and band edges in the primitive cell, in our DFT code (160 atoms): 28 s on 32 vCPUs (AMD EPYC)."]}